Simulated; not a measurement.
{"formula": "ZnSnP2", "space_group": "I-42d", "property": "Seebeck coefficient against doping and temperature", "of": {"carriers": "electrons"}, "method": {"name": "Boltzmann equation at a constant relaxation time, on HSE06's bands with spin–orbit coupling, as our own script fitted them to its levels and r²SCAN's", "program": "The DFT code and BoltzTraP2 26.3.1", "known_error": "In our only tests with gaps over 1 eV in r²SCAN, on three oxides and TiCoSb, whose gaps reach 2.2 eV, it fell short of all 14 measured coefficients, typically by a third."}, "notes": ["BoltzTraP2 interpolated the bands from 282 k-points that symmetry leaves distinct, and misses further points near the edges by about 2 meV.", "Each mass is that of one parabolic band with as many electrons and the same conductivity or Seebeck coefficient.", "The values without an axis are for grains of all orientations side by side.", "While one sign of carrier conducts, the coefficient depends on how the relaxation time changes with energy, and not on its length. The second set of values has scattering in proportion to the density of states, which in doped crystals missed measurements by more, nearly always falling short, and sometimes had the wrong sign.", "Doping only moves the Fermi level in the static crystal's bands, which is crude at 10²¹ per cm³. Phonon drag and polarons are left out, and whether the crystal can be so doped or so heated isn't calculated.", "The remaining notes are on the crystal's structure and ground state.", "The gap in r²SCAN is typically 20 to 30% too narrow, by our tests."], "caution": "Some of these results are doubtful; see the notes after them.", "structure": {"cell": {"a": 5.651, "c": 11.324}, "sites": [["Zn", "4a", 0, 0, 0], ["Sn", "4b", 0, 0, 0.5], ["P", "8d", 0.2283, 0.25, 0.125]], "relaxed_in": "r²SCAN", "starting_structure": "a calculated one from the Materials Project"}, "values": {"net_doping_per_cm3": [1e+18, 1e+19, 1e+20, 1e+21], "seebeck_coefficient_microvolt_per_K": {"300 K": [-222, -96, -109, -53], "600 K": [-408, -260, -194, -99], "900 K": [-589, -405, -263, -134]}, "seebeck_coefficient_with_scattering_by_density_of_states_microvolt_per_K": {"300 K": [-166, -30, 45, -20], "600 K": [-268, -95, 27, -18], "900 K": [-372, -183, -30, -7]}, "seebeck_coefficient_by_axis_microvolt_per_K": {"a": {"300 K": [-222, -96, -109, -55], "600 K": [-409, -261, -196, -102], "900 K": [-593, -409, -267, -138]}, "c": {"300 K": [-221, -97, -108, -49], "600 K": [-405, -257, -189, -92], "900 K": [-581, -396, -254, -125]}}, "conductivity_over_relaxation_time_1e18_per_ohm_m_s": {"300 K": [0.23, 2.0, 13, 81], "600 K": [0.17, 1.5, 11, 78], "900 K": [0.12, 1.1, 9.5, 73]}, "conductivity_over_relaxation_time_by_axis_1e18_per_ohm_m_s": {"a": {"300 K": [0.23, 2.0, 13, 86], "600 K": [0.18, 1.6, 11, 82], "900 K": [0.12, 1.2, 9.9, 77]}, "c": {"300 K": [0.22, 1.9, 12, 73], "600 K": [0.16, 1.5, 10, 69], "900 K": [0.11, 1.0, 8.7, 63]}}, "undoped_seebeck_coefficient_microvolt_per_K": {"900 K": -351}, "undoped_seebeck_coefficient_with_scattering_by_density_of_states_microvolt_per_K": {"900 K": -874}, "undoped_seebeck_coefficient_by_axis_microvolt_per_K": {"a": {"900 K": -364}, "c": {"900 K": -324}}, "undoped_conductivity_over_relaxation_time_1e18_per_ohm_m_s": {"900 K": 0.0002}, "undoped_conductivity_over_relaxation_time_by_axis_1e18_per_ohm_m_s": {"a": {"900 K": 0.00021}, "c": {"900 K": 0.00019}}, "undoped_carriers_of_each_sign_per_cm3": {"900 K": 1200000000000000.0}, "fermi_level_above_the_conduction_band_bottom_eV": {"300 K": [0.01, 0.13, 0.27, 0.44], "600 K": [-0.07, 0.06, 0.22, 0.43], "900 K": [-0.22, -0.04, 0.15, 0.4]}, "conductivity_mass_in_electron_masses": {"300 K": [0.12, 0.14, 0.22, 0.35], "600 K": [0.16, 0.18, 0.25, 0.36], "900 K": [0.24, 0.25, 0.3, 0.39]}, "seebeck_mass_in_electron_masses": {"300 K": [0.12, 0.16, 0.86, 1.8], "600 K": [0.26, 0.37, 0.98, 1.8], "900 K": [0.7, 0.78, 1.2, 1.7]}, "highest_power_factor_over_relaxation_time_1e10_W_per_m_K2_s": {"300 K": 24, "600 K": 76, "900 K": 130}, "doping_at_that_power_factor_per_cm3": {"300 K": 7e+20, "600 K": 9e+20, "900 K": 1e+21}, "seebeck_coefficient_at_that_power_factor_microvolt_per_K": {"300 K": -62, "600 K": -104, "900 K": -134}, "with_a_coefficient_of_at_least_100_microvolt_per_K": {"highest_power_factor_over_relaxation_time_1e10_W_per_m_K2_s": {"300 K": 18}, "doping_at_that_power_factor_per_cm3": {"300 K": 1e+20}, "seebeck_coefficient_at_that_power_factor_microvolt_per_K": {"300 K": -101}}, "gap_of_these_bands_eV": 1.66}, "ground_state": {"method": "r²SCAN", "program": "dft", "energy_above_hull_meV_per_atom": 0, "magnetic_order": "none"}, "notes_on_the_results": {"notes": ["The bands are r²SCAN's, corrected by a fit to HSE06's own levels at 49 k-points. Near the edges the fit misses a point that is left out of it by about 5 meV, on average.", "The bands have a gap of 1.66 eV, against a gap of 1.23 eV in r²SCAN with spin–orbit coupling.", "Within 0.3 eV of their bottom, the conduction bands have minima at Γ (one valley), at the zone-boundary point k = (0.5, 0.5, 0) (2 valleys, shared by 2 bands, 0.21 eV higher) and at a point near k = (0.11, 0, 1) (4 valleys, 0.29 eV higher). Here k is in the reciprocal axes of the conventional cell. Valleys with a barrier of under 15 meV between them count as one.", "The undoped values hang on the gap, and the coefficient above all on the assumption that electrons and holes have the same relaxation time. At 900 K they hold only for a perfect crystal, since a real one's defects can outnumber so few carriers. At 900 K the coefficient can be tens of μV/K off, since the sums count no state over 18 kT from the Fermi level. At 300 and 600 K the gap is too wide for the sums to give them.", "The highest power factor is sought among the dopings of 10¹⁷ to 10²¹ per cm³ that give the coefficient the carriers' own sign, and leave the Fermi level within 0.5 eV of the gap. At 900 K it is still rising at one of those limits. At 300 K its coefficient is under 100 μV/K in size, so the carriers' own conduction of heat would leave a poor thermoelectric."]}, "run_times": {"this_property": ["r²SCAN+SOC single point with band energies, 4 runs (8 atoms, 75 k-points): from 16 s (bands at 27 k-points) to 72 s (bands at 121 k-points) on 16 vCPUs, summing to 3.0 min.", "r²SCAN+SOC single point with band energies, 3 runs (8 atoms, 75 k-points): from 31 s (bands at 8 k-points) to 68 s (bands at 12 k-points) on 4 vCPUs (Intel Xeon), summing to 2.5 min.", "Gaussian-process model of a hybrid's correction to the bands, 3 runs: 2 to 3 s each on 4 vCPUs (AMD EPYC), summing to 8 s.", "HSE06+SOC single point with band energies, 2 runs (8 atoms, 32 k-points, light settings): 5.2 min (bands at 18 k-points) and 9.3 min (bands at 23 k-points) on 16 vCPUs (AMD EPYC).", "BoltzTraP2, band interpolation and Boltzmann transport (8 atoms, 16 bands, 282 irreducible k-points): 15 s on 4 vCPUs (AMD EPYC).", "BoltzTraP2, band interpolation and search for valleys (8 atoms, 16 bands, 282 irreducible k-points): 16 s on 4 vCPUs (AMD EPYC).", "Together these used 4.9 vCPU-hours."]}}